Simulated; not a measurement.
{"formula": "LuCuS2", "space_group": "P3m1", "property": "dielectric response", "method": {"name": "r²SCAN perturbation theory, at 0 K", "program": "dft", "known_error": "In our tests against measurements, in r²SCAN, electronic permittivities over 5, in transition metals' compounds, were typically 16% too high (12 crystals), and static ones under 20 in those compounds were 13% off (10, mostly measured at room temperature)."}, "notes": ["Our six compounds of Cu had electronic permittivities 15 to 38% too high.", "The indices and the reflectance, at normal incidence, hold well below the gap and above the vibrations, and the polarisability is by Clausius and Mossotti's relation. A single permittivity is a mean over directions, and the single index and the reflectance follow from the mean electronic permittivity. The principal indices are listed lowest first, and the birefringence is their spread.", "Tensors have x along a and y in the plane of a and b, and a Born tensor is that of the atom at its site's listed position, with a row for each direction of the field. An element's sites are numbered in the structure's order.", "The listed frequencies are harmonic, at Γ and transverse, with each degenerate set given once. Stability away from Γ wasn't calculated.", "The static permittivity is for a cell that keeps its shape, so it leaves out any part from a piezoelectric strain.", "The remaining notes are on the crystal's structure and ground state.", "r²SCAN puts Cu's and Ag's filled d levels too high, so such a compound's gap is typically 0.6 to 1.1 eV too narrow, and can close."], "caution": "Some of these results are doubtful; see the notes after them.", "structure": {"cell": {"a": 3.839, "c": 6.069}, "sites": [["Lu", "1a", 0, 0, 0], ["Cu", "1b", "1/3", "2/3", 0.3935], ["S", "1b", "1/3", "2/3", 0.7696], ["S", "1c", "2/3", "1/3", 0.267]], "relaxed_in": "r²SCAN", "starting_structure": "a calculated one from the Materials Project"}, "values": {"static_permittivity": 13.9, "electronic_permittivity": 7.68, "ionic_permittivity": 6.26, "refractive_index": 2.77, "principal_refractive_indices": [2.741, 2.786, 2.786], "birefringence": 0.046, "reflectance_below_the_gap": 0.221, "electronic_polarisability_Å3_per_formula_unit": 12.8, "static_permittivity_tensor": [[15.9, 0, 0], [0, 15.9, 0], [0, 0, 10.1]], "electronic_permittivity_tensor": [[7.76, 0, 0], [0, 7.76, 0], [0, 0, 7.51]], "born_charges_e": [{"site": "Lu", "mean": 3.8, "tensor": [[4.2, 0, 0], [0, 4.2, 0], [0, 0, 3.0]]}, {"site": "Cu", "mean": 0.7}, {"site": "S1", "mean": -2.28, "tensor": [[-2.39, 0, 0], [0, -2.39, 0], [0, 0, -2.06]]}, {"site": "S2", "mean": -2.22, "tensor": [[-2.51, 0, 0], [0, -2.51, 0], [0, 0, -1.63]]}], "infrared_active_frequencies_cm-1": [81, 154, 205, 238, 246, 347], "permittivity_that_each_adds": [0.65, 0.0, 4.75, 0.72, 0.0, 0.14], "other_optical_frequencies_cm-1": [], "highest_polar_longitudinal_frequency_cm-1": 360}, "ground_state": {"method": "r²SCAN", "program": "dft", "energy_above_hull_meV_per_atom": 0, "magnetic_order": "none"}, "notes_on_the_results": {"notes": ["The k-mesh may be coarse for the vibrations. It wasn't refined further, since a small error in their forces would change the static permittivity by under 4%.", "Of the 6.26 that the ions add to the mean permittivity, 4.75 comes from the vibration at 205 cm⁻¹ (kinetic energy 79% S and 15% Lu), 0.72 from that at 238 cm⁻¹ (82% S and 17% Lu) and 0.65 from that at 81 cm⁻¹ (69% Cu and 26% Lu). The polar vibrations' mean frequency, weighted by what each adds and taken over inverse squares, is 167 cm⁻¹.", "The lowest optical vibration's kinetic energy is 69% Cu and 26% Lu, and the highest one's 95% S."]}, "run_times": {"this_property": ["r²SCAN DFPT Γ-point phonons, permittivity and Born charges with their ground state (4 atoms, 240 k-points, further k-points of its own for the field's response): 53 s on 4 vCPUs (AMD EPYC)."]}}